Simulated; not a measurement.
{"formula": "Mn2HfTiO6", "space_group": "R3", "property": "magnetic ordering temperature, exchange couplings and magnons", "method": {"name": "r²SCAN+U (U = 1.7 eV on Mn and 1.4 eV on Ti) fit to collinear orders' energies, with a classical Monte Carlo", "program": "The DFT code and UppASD 6.0.2", "known_error": "On oxides and fluorides with a U it was mostly too low, and came within a quarter of the measured ordering temperature for 7 of 9 in our first test but only 1 of 11 in a second, where it gave 0.1 to 2 times the measured one, and it was far too high for a ferromagnetic iodide."}, "notes": ["The couplings are from the energies of collinear orders, with the relaxed crystal held. 14 runs were made, in cells of up to 20 atoms. The k-meshes have 48 to 98 points.", "The Curie–Weiss temperature is much rougher than an ordering temperature, and can have the wrong sign where couplings compete.", "A coupling's neighbours are the number of such pairs that an atom of its first site has, on average.", "With the same couplings, quantum spins S would have mean-field and Curie–Weiss temperatures (S + 1)/S times as large as these classical ones.", "With a U the couplings and magnons may still be too strong. Classical spins order too low, which can hide that in the temperature.", "An element's sites are numbered as they come in the structure.", "The values leave out spin–orbit coupling.", "The remaining notes are on the crystal's structure and ground state.", "In our tests on oxides of divalent Mn or Ni, the gap in r²SCAN with a U was mostly too narrow, by up to 1.8 eV.", "r²SCAN+U can choose the wrong magnetic order, or give one to a crystal that really has none."], "values": {"curie_temperature_K": 40, "mean_field_temperature_K": 67, "curie_weiss_temperature_K": -123, "model_keeps_the_order": true, "magnon_bandwidth_meV": 7.3, "mean_spins_with_what_they_induce_μB": {"Mn1": 5.0, "Mn2": 5.0}, "chief_couplings": [{"pair": "Mn1–Mn2", "distance_Å": 3.84, "neighbours": 3, "spins": "opposed", "J_meV": -4.62}, {"pair": "Mn1–Mn2", "distance_Å": 3.87, "neighbours": 3, "spins": "opposed", "J_meV": -3.35}, {"pair": "Mn1–Mn2", "distance_Å": 6.54, "neighbours": 3, "spins": "opposed", "J_meV": -0.21}, {"pair": "Mn1–Mn1", "distance_Å": 5.3, "neighbours": 6, "spins": "parallel", "J_meV": -0.45}, {"pair": "Mn1–Mn1", "distance_Å": 5.59, "neighbours": 6, "spins": "parallel", "J_meV": -0.85}, {"pair": "Mn2–Mn2", "distance_Å": 5.3, "neighbours": 6, "spins": "parallel", "J_meV": -0.45}, {"pair": "Mn2–Mn2", "distance_Å": 5.59, "neighbours": 6, "spins": "parallel", "J_meV": -0.66}]}, "structure": {"cell": {"a": 5.298, "c": 14.039}, "sites": [["Mn", "3a", 0, 0, 0], ["Mn", "3a", 0, 0, 0.4982], ["Hf", "3a", 0, 0, 0.7177], ["Ti", "3a", 0, 0, 0.2178], ["O", "9b", 0.0483, 0.3365, 0.2829], ["O", "9b", 0.0561, 0.6976, 0.7864]], "relaxed_in": "r²SCAN+U (U = 1.7 eV on Mn and 1.4 eV on Ti)", "starting_structure": "a calculated one from the Alexandria database"}, "ground_state": {"method": "r²SCAN+U", "program": "dft", "energy_above_hull_meV_per_atom": 36, "magnetic_order": "ferrimagnetic"}, "notes_on_the_results": {"notes": ["They are fitted to E = −Σ J e·e over pairs of unit vectors, so a positive J favours parallel spins. There are 7 couplings, out to 6.5 Å, which take in those of longer bonds. The fit misses the energies by 0.11 meV per spin, where those energies span 25 meV per spin.", "All of one atom's couplings add up to: Mn1 +16.7, Mn2 +17.9 meV. In such a sum each counts as positive where it favours this order. In the model, parallel spins lie 25 meV per spin above this order, with the structure held.", "In the model this order is stable against every small turn, so no spiral, canting or other order lies lower.", "The magnons are from linear spin-wave theory without anisotropy, and long waves travel at 2.4 km/s in the fastest direction and 1.7 in the slowest.", "The remaining notes are on the crystal's structure and ground state.", "Its opposed Mn moments are equal, as in an antiferromagnet, and it counts as ferrimagnetic only because no symmetry relates their sites."]}, "run_times": {"this_property": ["r²SCAN+U single point, 7 runs (spin-polarised): from 13 s (10 atoms, 98 k-points) to 22 s (20 atoms, 49 k-points) on 4 vCPUs (AMD EPYC), summing to 2.2 min.", "r²SCAN+U single point, 7 runs (20 atoms, 48 k-points, spin-polarised): 14 to 17 s each on 16 vCPUs, summing to 1.8 min.", "UppASD, classical Heisenberg Monte Carlo temperature scan with the model's ground state and spin waves (2 spins and 21 couplings per cell, supercells of some thousands of spins): 22 s on 16 vCPUs (AMD EPYC).", "Together these used 44 vCPU-minutes."]}}